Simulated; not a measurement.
{"formula": "Ag2CuPSe4", "space_group": "I-4", "property": "Pockels effect", "method": {"name": "r²SCAN perturbation theory for χ⁽²⁾, the Raman tensors, the Born charges and the vibrations at Γ, in a clamped cell at 0 K and at low optical frequency", "program": "The DFT code, with our own scripts for combining those by Veithen, Gonze and Ghosez's formula", "known_error": "The error of these figures isn't known, since our tests against measurement counted no such run."}, "notes": ["Copper's filled 3d levels lie too high in r²SCAN, which often makes the gap far too narrow, so the electrons' response may be several times too large.", "The remaining notes are on the crystal's structure and ground state.", "r²SCAN puts Cu's and Ag's filled d levels too high, so such a compound's gap is typically 0.6 to 1.1 eV too narrow, and can close."], "caution": "Some of these results are doubtful; see the notes after them.", "structure": {"cell": {"a": 5.94, "c": 10.575}, "sites": [["Ag", "2a", 0, 0, 0], ["Ag", "2c", 0, 0.5, 0.25], ["Cu", "2b", 0, 0, 0.5], ["P", "2d", 0, 0.5, 0.75], ["Se", "8g", 0.202, 0.2648, 0.6273]], "relaxed_in": "r²SCAN", "starting_structure": "a calculated one from the Alexandria database"}, "values": {"largest_r_pm_per_V": null, "largest_n3r_pm_per_V": null, "largest_n3r_over_the_permittivity_along_the_field_pm_per_V": null}, "ground_state": {"method": "r²SCAN", "program": "dft", "energy_above_hull_meV_per_atom": 13, "magnetic_order": "none"}, "notes_on_the_results": {"notes": ["This run failed a check, so its figures are only in these notes, as calculated, and aren't given as values. In r²SCAN the least direct gap is only 0.64 eV, under our limit of 0.7 eV, below which a response of third order depends strongly on the gap, and may not be converged.", "No r is given. A polar vibration, at 12i cm⁻¹, is too near zero to tell whether the crystal would distort, since for such a vibration a real frequency under 20 cm⁻¹ can't be told from an imaginary one. That vibration's kinetic energy is 59% Ag and 33% Se.", "The electrons' response keeps r²SCAN's own gap, which is about 0.6 eV on its k-mesh, though a mesh can miss the band edges. Their part of r doesn't rest on the vibrations, and in its own best directions reaches 6.49 pm/V. Their refractive index at low frequency is 3.185 for light polarised across c and 3.218 along it."]}, "run_times": {"this_property": ["r²SCAN DFPT Raman tensors and χ⁽²⁾ with their ground state (8 atoms, 4×4×4 k-mesh, 7×7×7 k-mesh for the density and further k-points of its own for the field's response): 23 min on 16 vCPUs (AMD EPYC).", "r²SCAN DFPT Γ-point phonons, permittivity and Born charges with their ground state (8 atoms, 200 k-points, further k-points of its own for the field's response): 97 s on 16 vCPUs (AMD EPYC).", "r²SCAN DFPT Γ-point phonons with their ground state (8 atoms, 800 k-points): 2.3 min on 16 vCPUs (AMD EPYC).", "Together these used 7.2 vCPU-hours."]}}